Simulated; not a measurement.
{"material": "amorphous Al₀.₈Ge₀.₂O₁.₁₆N₀.₂₉ on GaN", "family": "amorphous insulators on GaN and silicon carbide", "design": {"channel": "GaN", "host": "Al", "guest": "Ge", "share": 0.2, "nitrogen": 0.2}, "what": "one periodic stack of amorphous Al₀.₈Ge₀.₂O₁.₁₆N₀.₂₉ and GaN(0001), with two interfaces", "formula": "Al44Ga120Ge11H18N138O70", "method": "Quenched from the melt with the learned potential PET-MAD, and partly relaxed in r²SCAN with the channel's inner planes held. The barriers use this stack's line-up, HSE06 edges for the channel, and dielectric-dependent PBE0 edges for the vibrating glass. The channel is two mirrored halves, whose backs are capped with hydrogen and face each other across a gap.", "check_against_measurements": {"summary": "Barriers for holes were compared with 18 photoemission values from three groups, mostly of simple oxides on GaN. A change of insulator within one group's values was 0.63 eV off, against 1.03 eV for predicting no change, but among the metal oxides alone it was hardly better than predicting no change. Barriers for electrons failed the same check (1.6 eV off, no better than no change), and oxynitrides, the interface's own dipole and the other properties are unchecked.", "properties": {"barrier for holes": {"bar": "missed, with an error in a change of 0.63 eV, where 0.5 was allowed and predicting no change gives 1.03", "least_change_taken_as_resolved": "0.65 eV"}}, "failed": {"barrier for electrons": "an error in a change of 1.63 eV, against a bar of 0.50 and 1.60 for predicting no change"}}, "known_limit": "Against 12 measured cases on GaN and SiC, ten of this method's conduction edges were within about 0.8 eV, as often high as low. MgO's was about 3 eV too low, and that of an oxide of Al and Ti 1.5 eV too high. So a change in the barrier for electrons between insulators was no better than predicting none.", "caveats": ["By our own rule, a cell is partly crystallised if its cations' strongest Bragg peak is over half a perfect crystal's. Glassy ones have 0.15 to 0.4 of it, and some lie between.", "The hybrid's gaps of these glasses can miss those of real films by about 2 eV either way. Silica's is 9.9 eV against a measured 8.9 (Afanas'ev and Stesmans, 2000), and MgO's barriers on GaN are 2.3 eV for holes and 0.1 for electrons, against a measured 1.2 and 2.8 (Supardan and colleagues, 2019)."], "against_photoemission": "This very pair wasn't compared. In the check's Al₂O₃ on GaN, the insulator's conduction edge over the channel's valence edge is 0.13 eV above the median of 3 series of measurements (whose values span 0.8 eV), and the barrier for holes is within 0.1 eV of the median of 2 series of measurements (whose values span 0.8 eV). Nitrogen moves the valence edge, and this design may miss by another amount.", "quench_ps": 14.1, "partly_crystallised": false, "strongest_bragg_peak_of_the_cations": 0.249, "barriers_ev": {"electrons": 1.777, "holes": 0.67}, "r2scan_gap_at_one_k_point_ev": 0.026, "largest_force_left_ev_angstrom": 0.077, "structure_from_learned_potential": {"lattice_angstrom": [[9.567, 5.524, 0.0], [-9.567, 5.524, 0.0], [0.0, 0.0, 47.785]], "sites_fractional": [["Ga", 0.0073, 0.5065, 0.5868], ["Ga", 0.1841, 0.8381, 0.587], ["Ga", 0.0134, 0.0032, 0.5869], ["Ga", 0.1733, 0.3403, 0.5892], ["Ga", 0.348, 0.6685, 0.586], ["Ga", 0.3421, 0.1706, 0.5838], ["Ga", 0.504, 0.4999, 0.5863], ["Ga", 0.6841, 0.8391, 0.5894], ["Ga", 0.5154, 0.0023, 0.5883], ["Ga", 0.6719, 0.3343, 0.5858], ["Ga", 0.8387, 0.6697, 0.5853], ["Ga", 0.8437, 0.1731, 0.5871], ["N", 0.1783, 0.6687, 0.5741], ["N", 0.348, 0.0045, 0.5732], ["N", 0.1735, 0.1724, 0.574], ["N", 0.3401, 0.5012, 0.5726], ["N", 0.5153, 0.8368, 0.5739], ["N", 0.5062, 0.3367, 0.5721], ["N", 0.6712, 0.6693, 0.5742], ["N", 0.8466, 0.0037, 0.5738], ["N", 0.6733, 0.1687, 0.5732], ["N", 0.8402, 0.5038, 0.5728], ["N", 0.0112, 0.8335, 0.5738], ["N", 0.0078, 0.3409, 0.574], ["Ga", 0.168, 0.6667, 0.533], ["Ga", 0.3357, 0.0002, 0.5326], ["Ga", 0.1668, 0.1679, 0.533], ["Ga", 0.3336, 0.4996, 0.5326], ["Ga", 0.5026, 0.8342, 0.5332], ["Ga", 0.501, 0.3342, 0.532], ["Ga", 0.6664, 0.6675, 0.533], ["Ga", 0.8345, 0.0001, 0.5332], ["Ga", 0.6669, 0.1663, 0.5328], ["Ga", 0.8341, 0.5002, 0.5324], ["Ga", 0.0016, 0.8336, 0.5328], ["Ga", 0.001, 0.3342, 0.5332], ["N", 0.0, 0.5, 0.5194], ["N", 0.1667, 0.8333, 0.5194], ["N", 0.0, 0.0, 0.5194], ["N", 0.1667, 0.3333, 0.5194], ["N", 0.3333, 0.6667, 0.5194], ["N", 0.3333, 0.1667, 0.5194], ["N", 0.5, 0.5, 0.5194], ["N", 0.6667, 0.8333, 0.5194], ["N", 0.5, 0.0, 0.5194], ["N", 0.6667, 0.3333, 0.5194], ["N", 0.8333, 0.6667, 0.5194], ["N", 0.8333, 0.1667, 0.5194], ["Ga", 0.0, 0.5, 0.4785], ["Ga", 0.1667, 0.8333, 0.4785], ["Ga", 0.0, 0.0, 0.4785], ["Ga", 0.1667, 0.3333, 0.4785], ["Ga", 0.3333, 0.6667, 0.4785], ["Ga", 0.3333, 0.1667, 0.4785], ["Ga", 0.5, 0.5, 0.4785], ["Ga", 0.6667, 0.8333, 0.4785], ["Ga", 0.5, 0.0, 0.4785], ["Ga", 0.6667, 0.3333, 0.4785], ["Ga", 0.8333, 0.6667, 0.4785], ["Ga", 0.8333, 0.1667, 0.4785], ["N", 0.1667, 0.6667, 0.4651], ["N", 0.3333, 1.0, 0.4651], ["N", 0.1667, 0.1667, 0.4651], ["N", 0.3333, 0.5, 0.4651], ["N", 0.5, 0.8333, 0.4651], ["N", 0.5, 0.3333, 0.4651], ["N", 0.6667, 0.6667, 0.4651], ["N", 0.8333, 1.0, 0.4651], ["N", 0.6667, 0.1667, 0.4651], ["N", 0.8333, 0.5, 0.4651], ["N", 0.0, 0.8333, 0.4651], ["N", 1.0, 0.3333, 0.4651], ["Ga", 0.1667, 0.6667, 0.4241], ["Ga", 0.3333, 1.0, 0.4241], ["Ga", 0.1667, 0.1667, 0.4241], ["Ga", 0.3333, 0.5, 0.4241], ["Ga", 0.5, 0.8333, 0.4241], ["Ga", 0.5, 0.3333, 0.4241], ["Ga", 0.6667, 0.6667, 0.4241], ["Ga", 0.8333, 1.0, 0.4241], ["Ga", 0.6667, 0.1667, 0.4241], ["Ga", 0.8333, 0.5, 0.4241], ["Ga", 0.0, 0.8333, 0.4241], ["Ga", 1.0, 0.3333, 0.4241], ["N", 0.0, 0.5, 0.4107], ["N", 0.1667, 0.8333, 0.4107], ["N", 0.0, 0.0, 0.4107], ["N", 0.1667, 0.3333, 0.4107], ["N", 0.3333, 0.6667, 0.4107], ["N", 0.3333, 0.1667, 0.4107], ["N", 0.5, 0.5, 0.4107], ["N", 0.6667, 0.8333, 0.4107], ["N", 0.5, 0.0, 0.4107], ["N", 0.6667, 0.3333, 0.4107], ["N", 0.8333, 0.6667, 0.4107], ["N", 0.8333, 0.1667, 0.4107], ["Ga", 0.0, 0.5, 0.3698], ["Ga", 0.1667, 0.8333, 0.3698], ["Ga", 0.0, 0.0, 0.3698], ["Ga", 0.1667, 0.3333, 0.3698], ["Ga", 0.3333, 0.6667, 0.3698], ["Ga", 0.3333, 0.1667, 0.3698], ["Ga", 0.5, 0.5, 0.3698], ["Ga", 0.6667, 0.8333, 0.3698], ["Ga", 0.5, 0.0, 0.3698], ["Ga", 0.6667, 0.3333, 0.3698], ["Ga", 0.8333, 0.6667, 0.3698], ["Ga", 0.8333, 0.1667, 0.3698], ["N", 0.1667, 0.6667, 0.3564], ["N", 0.3333, 1.0, 0.3564], ["N", 0.1667, 0.1667, 0.3564], ["N", 0.3333, 0.5, 0.3564], ["N", 0.5, 0.8333, 0.3564], ["N", 0.5, 0.3333, 0.3564], ["N", 0.6667, 0.6667, 0.3564], ["N", 0.8333, 1.0, 0.3564], ["N", 0.6667, 0.1667, 0.3564], ["N", 0.8333, 0.5, 0.3564], ["N", 0.0, 0.8333, 0.3564], ["N", 1.0, 0.3333, 0.3564], ["H", 0.3333, 1.0, 0.335], ["H", 0.1667, 0.1667, 0.335], ["H", 0.3333, 0.5, 0.335], ["H", 0.5, 0.8333, 0.335], ["H", 0.6667, 0.6667, 0.335], ["H", 0.6667, 0.1667, 0.335], ["H", 0.8333, 0.5, 0.335], ["H", 0.0, 0.8333, 0.335], ["H", 1.0, 0.3333, 0.335], ["Ga", 0.0014, 0.4969, 0.0001], ["Ga", 0.1638, 0.8294, 0.0016], ["Ga", 0.9885, 0.9955, 0.9995], ["Ga", 0.1682, 0.331, 0.0013], ["Ga", 0.3343, 0.6658, 0.9984], ["Ga", 0.3218, 0.1554, 0.9998], ["Ga", 0.5003, 0.4992, 0.0007], ["Ga", 0.6639, 0.8318, 0.9973], ["Ga", 0.4922, 0.9964, 0.9993], ["Ga", 0.6633, 0.3284, 0.0016], ["Ga", 0.8345, 0.6642, 0.0006], ["Ga", 0.8244, 0.1613, 0.9999], ["N", 0.1667, 0.6634, 0.0137], ["N", 0.3258, 0.9953, 0.0148], ["N", 0.1587, 0.1609, 0.0137], ["N", 0.3342, 0.4979, 0.0141], ["N", 0.4982, 0.832, 0.0128], ["N", 0.4927, 0.3268, 0.0123], ["N", 0.6686, 0.667, 0.013], ["N", 0.8228, 0.9968, 0.0141], ["N", 0.6624, 0.1637, 0.0142], ["N", 0.8331, 0.4957, 0.0138], ["N", 0.9969, 0.8319, 0.0132], ["N", 0.9966, 0.3279, 0.0124], ["Ga", 0.1675, 0.6664, 0.0543], ["Ga", 0.333, 0.9997, 0.0547], ["Ga", 0.1654, 0.1655, 0.0543], ["Ga", 0.3338, 0.5005, 0.0545], ["Ga", 0.5003, 0.8332, 0.0534], ["Ga", 0.4985, 0.3322, 0.054], ["Ga", 0.6674, 0.6679, 0.054], ["Ga", 0.8312, 0.9991, 0.0542], ["Ga", 0.6661, 0.1657, 0.0545], ["Ga", 0.8338, 0.4997, 0.0545], ["Ga", 0.9999, 0.8337, 0.0542], ["Ga", 0.9992, 0.3323, 0.054], ["N", 0.0, 0.5, 0.0677], ["N", 0.1667, 0.8333, 0.0677], ["N", 0.0, 0.0, 0.0677], ["N", 0.1667, 0.3333, 0.0677], ["N", 0.3333, 0.6667, 0.0677], ["N", 0.3333, 0.1667, 0.0677], ["N", 0.5, 0.5, 0.0677], ["N", 0.6667, 0.8333, 0.0677], ["N", 0.5, 0.0, 0.0677], ["N", 0.6667, 0.3333, 0.0677], ["N", 0.8333, 0.6667, 0.0677], ["N", 0.8333, 0.1667, 0.0677], ["Ga", 0.0, 0.5, 0.1087], ["Ga", 0.1667, 0.8333, 0.1087], ["Ga", 0.0, 0.0, 0.1087], ["Ga", 0.1667, 0.3333, 0.1087], ["Ga", 0.3333, 0.6667, 0.1087], ["Ga", 0.3333, 0.1667, 0.1087], ["Ga", 0.5, 0.5, 0.1087], ["Ga", 0.6667, 0.8333, 0.1087], ["Ga", 0.5, 0.0, 0.1087], ["Ga", 0.6667, 0.3333, 0.1087], ["Ga", 0.8333, 0.6667, 0.1087], ["Ga", 0.8333, 0.1667, 0.1087], ["N", 0.1667, 0.6667, 0.1221], ["N", 0.3333, 1.0, 0.1221], ["N", 0.1667, 0.1667, 0.1221], ["N", 0.3333, 0.5, 0.1221], ["N", 0.5, 0.8333, 0.1221], ["N", 0.5, 0.3333, 0.1221], ["N", 0.6667, 0.6667, 0.1221], ["N", 0.8333, 1.0, 0.1221], ["N", 0.6667, 0.1667, 0.1221], ["N", 0.8333, 0.5, 0.1221], ["N", 0.0, 0.8333, 0.1221], ["N", 1.0, 0.3333, 0.1221], ["Ga", 0.1667, 0.6667, 0.1631], ["Ga", 0.3333, 1.0, 0.1631], ["Ga", 0.1667, 0.1667, 0.1631], ["Ga", 0.3333, 0.5, 0.1631], ["Ga", 0.5, 0.8333, 0.1631], ["Ga", 0.5, 0.3333, 0.1631], ["Ga", 0.6667, 0.6667, 0.1631], ["Ga", 0.8333, 1.0, 0.1631], ["Ga", 0.6667, 0.1667, 0.1631], ["Ga", 0.8333, 0.5, 0.1631], ["Ga", 0.0, 0.8333, 0.1631], ["Ga", 1.0, 0.3333, 0.1631], ["N", 0.0, 0.5, 0.1765], ["N", 0.1667, 0.8333, 0.1765], ["N", 0.0, 0.0, 0.1765], ["N", 0.1667, 0.3333, 0.1765], ["N", 0.3333, 0.6667, 0.1765], ["N", 0.3333, 0.1667, 0.1765], ["N", 0.5, 0.5, 0.1765], ["N", 0.6667, 0.8333, 0.1765], ["N", 0.5, 0.0, 0.1765], ["N", 0.6667, 0.3333, 0.1765], ["N", 0.8333, 0.6667, 0.1765], ["N", 0.8333, 0.1667, 0.1765], ["Ga", 0.0, 0.5, 0.2174], ["Ga", 0.1667, 0.8333, 0.2174], ["Ga", 0.0, 0.0, 0.2174], ["Ga", 0.1667, 0.3333, 0.2174], ["Ga", 0.3333, 0.6667, 0.2174], ["Ga", 0.3333, 0.1667, 0.2174], ["Ga", 0.5, 0.5, 0.2174], ["Ga", 0.6667, 0.8333, 0.2174], ["Ga", 0.5, 0.0, 0.2174], ["Ga", 0.6667, 0.3333, 0.2174], ["Ga", 0.8333, 0.6667, 0.2174], ["Ga", 0.8333, 0.1667, 0.2174], ["N", 0.1667, 0.6667, 0.2308], ["N", 0.3333, 1.0, 0.2308], ["N", 0.1667, 0.1667, 0.2308], ["N", 0.3333, 0.5, 0.2308], ["N", 0.5, 0.8333, 0.2308], ["N", 0.5, 0.3333, 0.2308], ["N", 0.6667, 0.6667, 0.2308], ["N", 0.8333, 1.0, 0.2308], ["N", 0.6667, 0.1667, 0.2308], ["N", 0.8333, 0.5, 0.2308], ["N", 0.0, 0.8333, 0.2308], ["N", 1.0, 0.3333, 0.2308], ["H", 0.3333, 1.0, 0.2521], ["H", 0.1667, 0.1667, 0.2521], ["H", 0.3333, 0.5, 0.2521], ["H", 0.5, 0.8333, 0.2521], ["H", 0.6667, 0.6667, 0.2521], ["H", 0.6667, 0.1667, 0.2521], ["H", 0.8333, 0.5, 0.2521], ["H", 0.0, 0.8333, 0.2521], ["H", 1.0, 0.3333, 0.2521], ["O", 0.6221, 0.3876, 0.7706], ["N", 0.1369, 0.1311, 0.7721], ["O", 0.0098, 0.8492, 0.7789], ["O", 0.2537, 0.1078, 0.9622], ["O", 0.4723, 0.4719, 0.6251], ["Ge", 0.4828, 0.4484, 0.904], ["N", 0.52, 0.9228, 0.8723], ["O", 0.0391, 0.5189, 0.9611], ["O", 0.8215, 0.0103, 0.8426], ["O", 0.7323, 0.038, 0.6765], ["N", 0.6616, 0.3593, 0.624], ["Al", 0.8283, 0.7026, 0.7834], ["Al", 0.8029, 0.4082, 0.7576], ["O", 0.3588, 0.2727, 0.9194], ["O", 0.4803, 0.2816, 0.822], ["Al", 0.5739, 0.9848, 0.6965], ["O", 0.9297, 0.7098, 0.8568], ["Al", 0.7872, 0.1757, 0.8031], ["Ge", 0.5274, 0.8991, 0.8329], ["Ge", 0.5461, 0.3644, 0.7351], ["N", 0.475, 0.0311, 0.9625], ["N", 0.5179, 0.5142, 0.73], ["O", 0.1885, 0.3783, 0.6258], ["N", 0.232, 0.0271, 0.6769], ["Ge", 0.4939, 0.6566, 0.9453], ["Al", 0.0719, 0.6784, 0.88], ["Ge", 0.7235, 0.8903, 0.8161], ["Al", 0.0126, 0.1148, 0.8392], ["N", 0.4005, 0.1903, 0.73], ["O", 0.0081, 0.666, 0.9129], ["O", 0.0023, 0.7731, 0.6636], ["O", 0.6504, 0.8093, 0.7054], ["Al", 0.889, 0.8418, 0.6446], ["Al", 0.2203, 0.1467, 0.7366], ["O", 0.7821, 0.7857, 0.7548], ["O", 0.539, 0.9655, 0.6267], ["O", 0.4744, 0.4991, 0.8144], ["Ge", 0.6637, 0.0841, 0.8856], ["O", 0.4534, 0.346, 0.8732], ["O", 0.8261, 0.4696, 0.6726], ["Al", 0.4018, 0.1544, 0.6922], ["Al", 0.947, 0.9545, 0.7521], ["N", 0.5941, 0.0791, 0.8182], ["O", 0.9964, 0.4598, 0.7606], ["O", 0.8131, 0.6889, 0.7046], ["O", 0.5453, 0.5241, 0.9619], ["O", 0.7599, 0.2339, 0.867], ["O", 0.3823, 0.6754, 0.6247], ["O", 0.7721, 0.2313, 0.7682], ["Al", 0.5938, 0.4383, 0.8039], ["O", 0.9738, 0.189, 0.8075], ["Al", 0.6795, 0.6926, 0.724], ["Al", 0.8052, 0.9613, 0.6986], ["Ge", 0.8104, 0.5064, 0.6371], ["N", 0.462, 0.5975, 0.9087], ["O", 0.1909, 0.7485, 0.7623], ["Al", 0.4301, 0.1772, 0.8948], ["N", 0.7225, 0.3905, 0.7216], ["O", 0.1852, 0.339, 0.9623], ["Al", 0.6343, 0.1669, 0.9476], ["O", 0.8948, 0.3583, 0.8178], ["Al", 0.8647, 0.0585, 0.9421], ["Al", 0.1444, 0.0002, 0.7972], ["Al", 0.3384, 0.9024, 0.8804], ["O", 0.9845, 0.517, 0.8606], ["O", 0.3638, 0.5336, 0.6768], ["Ge", 0.1477, 0.2744, 0.794], ["Al", 0.0491, 0.7696, 0.7476], ["Al", 0.1389, 0.5935, 0.7407], ["O", 0.5988, 0.1675, 0.9108], ["O", 0.7534, 0.7568, 0.8097], ["O", 0.0483, 0.9747, 0.625], ["O", 0.7514, 0.0043, 0.7858], ["O", 0.326, 0.0036, 0.9112], ["Al", 0.8611, 0.5658, 0.7071], ["Al", 0.0173, 0.6629, 0.9473], ["Al", 0.098, 0.7057, 0.6473], ["Al", 0.2985, 0.5724, 0.8873], ["O", 0.6402, 0.8111, 0.9581], ["O", 0.2109, 0.667, 0.6635], ["Al", 0.3058, 0.9828, 0.9478], ["O", 0.5519, 0.1268, 0.6861], ["O", 0.0148, 0.2514, 0.8641], ["Al", 0.3551, 0.5731, 0.8186], ["Al", 0.6856, 0.4944, 0.9484], ["O", 0.8493, 0.6282, 0.9622], ["Al", 0.0372, 0.8914, 0.8575], ["O", 0.0303, 0.0303, 0.8746], ["O", 0.6433, 0.4699, 0.9138], ["O", 0.598, 0.0036, 0.7315], ["N", 0.2785, 0.5857, 0.7234], ["N", 0.2336, 0.8587, 0.6264], ["Ge", 0.4461, 0.1053, 0.8242], ["Al", 0.3792, 0.8209, 0.6425], ["Al", 0.0537, 0.9067, 0.6912], ["O", 0.8331, 0.1682, 0.6241], ["Al", 0.6611, 0.3143, 0.686], ["O", 0.0391, 0.9747, 0.8259], ["Ge", 0.3437, 0.4664, 0.7162], ["O", 0.9853, 0.5591, 0.6248], ["O", 0.257, 0.7088, 0.8847], ["Al", 0.3423, 0.5068, 0.6402], ["N", 0.2899, 0.974, 0.8063], ["N", 0.3736, 0.7503, 0.817], ["N", 0.3358, 0.6345, 0.96], ["O", 0.7762, 0.5451, 0.8104], ["O", 0.925, 0.9777, 0.9644], ["O", 0.3514, 0.1707, 0.6234], ["Al", 0.3234, 0.665, 0.6891], ["Al", 0.2447, 0.789, 0.799], ["Al", 0.7402, 0.0688, 0.7519], ["O", 0.749, 0.8751, 0.6281], ["O", 0.6726, 0.3364, 0.962], ["O", 0.4423, 0.8406, 0.678], ["O", 0.2107, 0.2403, 0.8279], ["N", 0.079, 0.9435, 0.7287], ["O", 0.0414, 0.649, 0.7179], ["O", 0.4117, 0.0888, 0.8625], ["Al", 0.0468, 0.4747, 0.7963], ["O", 0.1683, 0.4555, 0.9103], ["Al", 0.1742, 0.4865, 0.9455], ["O", 0.0732, 0.6385, 0.8105], ["Al", 0.9259, 0.341, 0.8549], ["O", 0.2178, 0.2913, 0.7204], ["Ge", 0.2199, 0.0109, 0.6403], ["Al", 0.9208, 0.5872, 0.8327], ["Al", 0.4959, 0.3346, 0.6393], ["Al", 0.2046, 0.2137, 0.9412], ["O", 0.8173, 0.6688, 0.6256], ["O", 0.7972, 0.0619, 0.9064], ["Al", 0.3778, 0.3652, 0.8413], ["O", 0.1597, 0.8222, 0.9619], ["O", 0.0393, 0.1535, 0.9251], ["O", 0.7868, 0.1479, 0.96], ["O", 0.9229, 0.9424, 0.6765], ["Al", 0.9734, 0.1312, 0.8913], ["O", 0.1722, 0.8591, 0.8672], ["N", 0.2047, 0.4584, 0.7957], ["O", 0.8768, 0.6079, 0.7589], ["N", 0.5079, 0.3273, 0.6758], ["O", 0.3314, 0.5061, 0.8548], ["Al", 0.7168, 0.0165, 0.64], ["O", 0.8723, 0.0449, 0.7325]]}, "structure_after_r2scan": {"lattice_angstrom": [[9.567, 5.524, 0.0], [-9.567, 5.524, 0.0], [0.0, 0.0, 47.785]], "sites_fractional": [["Ga", 0.0026, 0.5059, 0.5871], ["Ga", 0.1787, 0.8369, 0.5871], ["Ga", 0.0089, 0.0026, 0.5868], ["Ga", 0.1692, 0.3398, 0.589], ["Ga", 0.3438, 0.6682, 0.5861], ["Ga", 0.3381, 0.1698, 0.5839], ["Ga", 0.4998, 0.5, 0.5864], ["Ga", 0.6793, 0.8388, 0.5893], ["Ga", 0.5105, 0.0013, 0.5883], ["Ga", 0.6672, 0.3335, 0.5862], ["Ga", 0.8346, 0.669, 0.5855], ["Ga", 0.8393, 0.1721, 0.5875], ["N", 0.1738, 0.6681, 0.5743], ["N", 0.3435, 0.0034, 0.5734], ["N", 0.1699, 0.1716, 0.574], ["N", 0.3367, 0.5014, 0.5726], ["N", 0.5113, 0.8365, 0.574], ["N", 0.5021, 0.3365, 0.5723], ["N", 0.6677, 0.669, 0.5743], ["N", 0.8428, 0.0034, 0.5739], ["N", 0.6691, 0.1683, 0.5735], ["N", 0.8359, 0.503, 0.5731], ["N", 0.007, 0.833, 0.5739], ["N", 0.0033, 0.3401, 0.5743], ["Ga", 0.1674, 0.6665, 0.533], ["Ga", 0.3354, 0.0002, 0.5327], ["Ga", 0.1663, 0.1679, 0.533], ["Ga", 0.3333, 0.4997, 0.5326], ["Ga", 0.5022, 0.8342, 0.5332], ["Ga", 0.5006, 0.3343, 0.5321], ["Ga", 0.666, 0.6674, 0.533], ["Ga", 0.8342, 0.0003, 0.5332], ["Ga", 0.6664, 0.1663, 0.533], ["Ga", 0.8336, 0.5001, 0.5325], ["Ga", 0.0011, 0.8334, 0.5328], ["Ga", 0.0005, 0.3342, 0.5333], ["N", 0.0, 0.5, 0.5194], ["N", 0.1667, 0.8333, 0.5194], ["N", 0.0, 0.0, 0.5194], ["N", 0.1667, 0.3333, 0.5194], ["N", 0.3333, 0.6667, 0.5194], ["N", 0.3333, 0.1667, 0.5194], ["N", 0.5, 0.5, 0.5194], ["N", 0.6667, 0.8333, 0.5194], ["N", 0.5, 0.0, 0.5194], ["N", 0.6667, 0.3333, 0.5194], ["N", 0.8333, 0.6667, 0.5194], ["N", 0.8333, 0.1667, 0.5194], ["Ga", 0.0, 0.5, 0.4785], ["Ga", 0.1667, 0.8333, 0.4785], ["Ga", 0.0, 0.0, 0.4785], ["Ga", 0.1667, 0.3333, 0.4785], ["Ga", 0.3333, 0.6667, 0.4785], ["Ga", 0.3333, 0.1667, 0.4785], ["Ga", 0.5, 0.5, 0.4785], ["Ga", 0.6667, 0.8333, 0.4785], ["Ga", 0.5, 0.0, 0.4785], ["Ga", 0.6667, 0.3333, 0.4785], ["Ga", 0.8333, 0.6667, 0.4785], ["Ga", 0.8333, 0.1667, 0.4785], ["N", 0.1667, 0.6667, 0.4651], ["N", 0.3333, 1.0, 0.4651], ["N", 0.1667, 0.1667, 0.4651], ["N", 0.3333, 0.5, 0.4651], ["N", 0.5, 0.8333, 0.4651], ["N", 0.5, 0.3333, 0.4651], ["N", 0.6667, 0.6667, 0.4651], ["N", 0.8333, 1.0, 0.4651], ["N", 0.6667, 0.1667, 0.4651], ["N", 0.8333, 0.5, 0.4651], ["N", 0.0, 0.8333, 0.4651], ["N", 1.0, 0.3333, 0.4651], ["Ga", 0.1667, 0.6667, 0.4241], ["Ga", 0.3333, 1.0, 0.4241], ["Ga", 0.1667, 0.1667, 0.4241], ["Ga", 0.3333, 0.5, 0.4241], ["Ga", 0.5, 0.8333, 0.4241], ["Ga", 0.5, 0.3333, 0.4241], ["Ga", 0.6667, 0.6667, 0.4241], ["Ga", 0.8333, 1.0, 0.4241], ["Ga", 0.6667, 0.1667, 0.4241], ["Ga", 0.8333, 0.5, 0.4241], ["Ga", 0.0, 0.8333, 0.4241], ["Ga", 1.0, 0.3333, 0.4241], ["N", 0.0, 0.5, 0.4107], ["N", 0.1667, 0.8333, 0.4107], ["N", 0.0, 0.0, 0.4107], ["N", 0.1667, 0.3333, 0.4107], ["N", 0.3333, 0.6667, 0.4107], ["N", 0.3333, 0.1667, 0.4107], ["N", 0.5, 0.5, 0.4107], ["N", 0.6667, 0.8333, 0.4107], ["N", 0.5, 0.0, 0.4107], ["N", 0.6667, 0.3333, 0.4107], ["N", 0.8333, 0.6667, 0.4107], ["N", 0.8333, 0.1667, 0.4107], ["Ga", 0.0, 0.5, 0.3698], ["Ga", 0.1667, 0.8333, 0.3698], ["Ga", 0.0, 0.0, 0.3698], ["Ga", 0.1667, 0.3333, 0.3698], ["Ga", 0.3333, 0.6667, 0.3698], ["Ga", 0.3333, 0.1667, 0.3698], ["Ga", 0.5, 0.5, 0.3698], ["Ga", 0.6667, 0.8333, 0.3698], ["Ga", 0.5, 0.0, 0.3698], ["Ga", 0.6667, 0.3333, 0.3698], ["Ga", 0.8333, 0.6667, 0.3698], ["Ga", 0.8333, 0.1667, 0.3698], ["N", 0.1667, 0.6667, 0.3564], ["N", 0.3333, 1.0, 0.3564], ["N", 0.1667, 0.1667, 0.3564], ["N", 0.3333, 0.5, 0.3564], ["N", 0.5, 0.8333, 0.3564], ["N", 0.5, 0.3333, 0.3564], ["N", 0.6667, 0.6667, 0.3564], ["N", 0.8333, 1.0, 0.3564], ["N", 0.6667, 0.1667, 0.3564], ["N", 0.8333, 0.5, 0.3564], ["N", 0.0, 0.8333, 0.3564], ["N", 1.0, 0.3333, 0.3564], ["H", 0.3333, 1.0, 0.335], ["H", 0.1667, 0.1667, 0.335], ["H", 0.3333, 0.5, 0.335], ["H", 0.5, 0.8333, 0.335], ["H", 0.6667, 0.6667, 0.335], ["H", 0.6667, 0.1667, 0.335], ["H", 0.8333, 0.5, 0.335], ["H", 0.0, 0.8333, 0.335], ["H", 1.0, 0.3333, 0.335], ["Ga", 0.0003, 0.4976, 0.0003], ["Ga", 0.1625, 0.8297, 0.0017], ["Ga", 0.9874, 0.9961, 0.9997], ["Ga", 0.1673, 0.3317, 0.0015], ["Ga", 0.3332, 0.6667, 0.9985], ["Ga", 0.3207, 0.1566, 0.0], ["Ga", 0.4991, 0.5003, 0.0007], ["Ga", 0.6631, 0.8327, 0.9975], ["Ga", 0.4912, 0.9973, 0.9993], ["Ga", 0.6627, 0.33, 0.0015], ["Ga", 0.8332, 0.665, 0.0006], ["Ga", 0.8232, 0.1622, 0.0001], ["N", 0.1658, 0.6642, 0.0138], ["N", 0.3248, 0.9961, 0.0147], ["N", 0.1579, 0.1617, 0.0138], ["N", 0.3335, 0.4989, 0.0141], ["N", 0.4976, 0.8328, 0.0127], ["N", 0.492, 0.328, 0.0122], ["N", 0.6675, 0.6679, 0.013], ["N", 0.8219, 0.9977, 0.0142], ["N", 0.6614, 0.1651, 0.0141], ["N", 0.8325, 0.4968, 0.0138], ["N", 0.9959, 0.8325, 0.0132], ["N", 0.9958, 0.3287, 0.0124], ["Ga", 0.1676, 0.6666, 0.0544], ["Ga", 0.3328, 0.9997, 0.0548], ["Ga", 0.1653, 0.1657, 0.0544], ["Ga", 0.3337, 0.5006, 0.0545], ["Ga", 0.5001, 0.8334, 0.0534], ["Ga", 0.4983, 0.3324, 0.054], ["Ga", 0.6672, 0.6681, 0.054], ["Ga", 0.831, 0.9993, 0.0543], ["Ga", 0.6659, 0.1658, 0.0545], ["Ga", 0.8337, 0.4998, 0.0545], ["Ga", 0.9996, 0.8337, 0.0542], ["Ga", 0.999, 0.3324, 0.054], ["N", 0.0, 0.5, 0.0677], ["N", 0.1667, 0.8333, 0.0677], ["N", 0.0, 0.0, 0.0677], ["N", 0.1667, 0.3333, 0.0677], ["N", 0.3333, 0.6667, 0.0677], ["N", 0.3333, 0.1667, 0.0677], ["N", 0.5, 0.5, 0.0677], ["N", 0.6667, 0.8333, 0.0677], ["N", 0.5, 0.0, 0.0677], ["N", 0.6667, 0.3333, 0.0677], ["N", 0.8333, 0.6667, 0.0677], ["N", 0.8333, 0.1667, 0.0677], ["Ga", 0.0, 0.5, 0.1087], ["Ga", 0.1667, 0.8333, 0.1087], ["Ga", 0.0, 0.0, 0.1087], ["Ga", 0.1667, 0.3333, 0.1087], ["Ga", 0.3333, 0.6667, 0.1087], ["Ga", 0.3333, 0.1667, 0.1087], ["Ga", 0.5, 0.5, 0.1087], ["Ga", 0.6667, 0.8333, 0.1087], ["Ga", 0.5, 0.0, 0.1087], ["Ga", 0.6667, 0.3333, 0.1087], ["Ga", 0.8333, 0.6667, 0.1087], ["Ga", 0.8333, 0.1667, 0.1087], ["N", 0.1667, 0.6667, 0.1221], ["N", 0.3333, 1.0, 0.1221], ["N", 0.1667, 0.1667, 0.1221], ["N", 0.3333, 0.5, 0.1221], ["N", 0.5, 0.8333, 0.1221], ["N", 0.5, 0.3333, 0.1221], ["N", 0.6667, 0.6667, 0.1221], ["N", 0.8333, 1.0, 0.1221], ["N", 0.6667, 0.1667, 0.1221], ["N", 0.8333, 0.5, 0.1221], ["N", 0.0, 0.8333, 0.1221], ["N", 1.0, 0.3333, 0.1221], ["Ga", 0.1667, 0.6667, 0.1631], ["Ga", 0.3333, 1.0, 0.1631], ["Ga", 0.1667, 0.1667, 0.1631], ["Ga", 0.3333, 0.5, 0.1631], ["Ga", 0.5, 0.8333, 0.1631], ["Ga", 0.5, 0.3333, 0.1631], ["Ga", 0.6667, 0.6667, 0.1631], ["Ga", 0.8333, 1.0, 0.1631], ["Ga", 0.6667, 0.1667, 0.1631], ["Ga", 0.8333, 0.5, 0.1631], ["Ga", 0.0, 0.8333, 0.1631], ["Ga", 1.0, 0.3333, 0.1631], ["N", 0.0, 0.5, 0.1765], ["N", 0.1667, 0.8333, 0.1765], ["N", 0.0, 0.0, 0.1765], ["N", 0.1667, 0.3333, 0.1765], ["N", 0.3333, 0.6667, 0.1765], ["N", 0.3333, 0.1667, 0.1765], ["N", 0.5, 0.5, 0.1765], ["N", 0.6667, 0.8333, 0.1765], ["N", 0.5, 0.0, 0.1765], ["N", 0.6667, 0.3333, 0.1765], ["N", 0.8333, 0.6667, 0.1765], ["N", 0.8333, 0.1667, 0.1765], ["Ga", 0.0, 0.5, 0.2174], ["Ga", 0.1667, 0.8333, 0.2174], ["Ga", 0.0, 0.0, 0.2174], ["Ga", 0.1667, 0.3333, 0.2174], ["Ga", 0.3333, 0.6667, 0.2174], ["Ga", 0.3333, 0.1667, 0.2174], ["Ga", 0.5, 0.5, 0.2174], ["Ga", 0.6667, 0.8333, 0.2174], ["Ga", 0.5, 0.0, 0.2174], ["Ga", 0.6667, 0.3333, 0.2174], ["Ga", 0.8333, 0.6667, 0.2174], ["Ga", 0.8333, 0.1667, 0.2174], ["N", 0.1667, 0.6667, 0.2308], ["N", 0.3333, 1.0, 0.2308], ["N", 0.1667, 0.1667, 0.2308], ["N", 0.3333, 0.5, 0.2308], ["N", 0.5, 0.8333, 0.2308], ["N", 0.5, 0.3333, 0.2308], ["N", 0.6667, 0.6667, 0.2308], ["N", 0.8333, 1.0, 0.2308], ["N", 0.6667, 0.1667, 0.2308], ["N", 0.8333, 0.5, 0.2308], ["N", 0.0, 0.8333, 0.2308], ["N", 1.0, 0.3333, 0.2308], ["H", 0.3333, 1.0, 0.2521], ["H", 0.1667, 0.1667, 0.2521], ["H", 0.3333, 0.5, 0.2521], ["H", 0.5, 0.8333, 0.2521], ["H", 0.6667, 0.6667, 0.2521], ["H", 0.6667, 0.1667, 0.2521], ["H", 0.8333, 0.5, 0.2521], ["H", 0.0, 0.8333, 0.2521], ["H", 1.0, 0.3333, 0.2521], ["O", 0.609, 0.385, 0.7712], ["N", 0.1213, 0.1266, 0.7724], ["O", 0.9972, 0.8445, 0.7792], ["O", 0.2514, 0.109, 0.9623], ["O", 0.4636, 0.4723, 0.6252], ["Ge", 0.4791, 0.4501, 0.904], ["N", 0.5099, 0.9262, 0.8722], ["O", 0.0375, 0.5197, 0.9613], ["O", 0.8066, 0.0026, 0.8427], ["O", 0.7183, 0.0346, 0.6769], ["N", 0.6527, 0.3597, 0.6245], ["Al", 0.8158, 0.6986, 0.7831], ["Al", 0.7905, 0.4045, 0.7582], ["O", 0.3542, 0.2734, 0.9194], ["O", 0.4677, 0.2784, 0.8223], ["Al", 0.5605, 0.9833, 0.6968], ["O", 0.9169, 0.707, 0.8568], ["Al", 0.7766, 0.1734, 0.8036], ["Ge", 0.5138, 0.8956, 0.8338], ["Ge", 0.5361, 0.3648, 0.736], ["N", 0.4722, 0.0315, 0.9624], ["N", 0.5041, 0.5114, 0.7303], ["O", 0.1806, 0.3772, 0.6256], ["N", 0.2208, 0.0281, 0.6768], ["Ge", 0.4928, 0.659, 0.9452], ["Al", 0.0644, 0.6756, 0.8805], ["Ge", 0.7138, 0.8862, 0.8159], ["Al", 1.0, 0.11, 0.8397], ["N", 0.3864, 0.1912, 0.7299], ["O", 0.0004, 0.6623, 0.9131], ["O", 0.9924, 0.7739, 0.664], ["O", 0.6352, 0.8069, 0.7061], ["Al", 0.8784, 0.8412, 0.6448], ["Al", 0.2034, 0.1428, 0.737], ["O", 0.7701, 0.7846, 0.755], ["O", 0.5287, 0.9636, 0.6269], ["O", 0.4612, 0.4952, 0.8145], ["Ge", 0.6576, 0.0849, 0.8863], ["O", 0.4463, 0.3472, 0.8731], ["O", 0.8137, 0.4693, 0.6734], ["Al", 0.3892, 0.1517, 0.6922], ["Al", 0.9341, 0.9531, 0.7523], ["N", 0.5792, 0.0737, 0.818], ["O", 0.983, 0.4588, 0.761], ["O", 0.7929, 0.6816, 0.7044], ["O", 0.5439, 0.5264, 0.9616], ["O", 0.7483, 0.2287, 0.8656], ["O", 0.372, 0.6742, 0.6249], ["O", 0.7593, 0.2268, 0.7687], ["Al", 0.5819, 0.4358, 0.8047], ["O", 0.9587, 0.1828, 0.8079], ["Al", 0.6648, 0.6901, 0.7244], ["Al", 0.7907, 0.9573, 0.6988], ["Ge", 0.8014, 0.5071, 0.6379], ["N", 0.4587, 0.5998, 0.9084], ["O", 0.1792, 0.7474, 0.7623], ["Al", 0.4232, 0.1777, 0.8955], ["N", 0.7092, 0.3862, 0.7222], ["O", 0.1831, 0.3393, 0.9624], ["Al", 0.6314, 0.1686, 0.9478], ["O", 0.8837, 0.3566, 0.8178], ["Al", 0.8585, 0.0561, 0.9426], ["Al", 0.1311, 0.9966, 0.7973], ["Al", 0.3267, 0.901, 0.8815], ["O", 0.9765, 0.5155, 0.8608], ["O", 0.3526, 0.5318, 0.6771], ["Ge", 0.1338, 0.2705, 0.7947], ["Al", 0.0372, 0.7694, 0.7477], ["Al", 0.1253, 0.5922, 0.7408], ["O", 0.5938, 0.1689, 0.9108], ["O", 0.7344, 0.7473, 0.8094], ["O", 0.0387, 0.9737, 0.6252], ["O", 0.7341, 0.998, 0.7863], ["O", 0.3193, 0.0034, 0.9117], ["Al", 0.8475, 0.5647, 0.7085], ["Al", 0.0145, 0.6625, 0.9476], ["Al", 0.0873, 0.7052, 0.6479], ["Al", 0.292, 0.5718, 0.8881], ["O", 0.6398, 0.8151, 0.9579], ["O", 0.1993, 0.664, 0.6634], ["Al", 0.3018, 0.9833, 0.9483], ["O", 0.5397, 0.1266, 0.6863], ["O", 0.0026, 0.2476, 0.8641], ["Al", 0.3419, 0.5682, 0.8192], ["Al", 0.6836, 0.4962, 0.9481], ["O", 0.8469, 0.6292, 0.9621], ["Al", 0.0255, 0.8878, 0.8579], ["O", 0.0177, 0.0271, 0.8747], ["O", 0.6398, 0.471, 0.9134], ["O", 0.5814, 0.0016, 0.7319], ["N", 0.2631, 0.5819, 0.7233], ["N", 0.224, 0.8577, 0.6267], ["Ge", 0.4316, 0.1027, 0.8253], ["Al", 0.3685, 0.8191, 0.6428], ["Al", 0.0436, 0.9083, 0.6913], ["O", 0.8224, 0.1656, 0.6244], ["Al", 0.6514, 0.3138, 0.6866], ["O", 0.0255, 0.9699, 0.8261], ["Ge", 0.3302, 0.4644, 0.7165], ["O", 0.9757, 0.5591, 0.6251], ["O", 0.2504, 0.7084, 0.8849], ["Al", 0.3323, 0.5062, 0.6404], ["N", 0.2786, 0.9725, 0.8063], ["N", 0.3638, 0.7479, 0.8169], ["N", 0.3342, 0.6363, 0.9599], ["O", 0.766, 0.5415, 0.8104], ["O", 0.9248, 0.9793, 0.9644], ["O", 0.3437, 0.1704, 0.6236], ["Al", 0.3104, 0.6626, 0.6893], ["Al", 0.2332, 0.7879, 0.7988], ["Al", 0.724, 0.0642, 0.7522], ["O", 0.7398, 0.8741, 0.6282], ["O", 0.6695, 0.3377, 0.9617], ["O", 0.4288, 0.8393, 0.6784], ["O", 0.1979, 0.2368, 0.8282], ["N", 0.0666, 0.942, 0.7289], ["O", 0.0293, 0.6494, 0.718], ["O", 0.4007, 0.0872, 0.8632], ["Al", 0.0351, 0.4731, 0.7965], ["O", 0.1623, 0.4539, 0.9107], ["Al", 0.1719, 0.4864, 0.9459], ["O", 0.0636, 0.6374, 0.8108], ["Al", 0.9163, 0.3396, 0.855], ["O", 0.206, 0.2878, 0.7198], ["Ge", 0.2101, 0.0099, 0.6403], ["Al", 0.9102, 0.5852, 0.8332], ["Al", 0.4862, 0.3351, 0.6393], ["Al", 0.1998, 0.2129, 0.9416], ["O", 0.8092, 0.6691, 0.6258], ["O", 0.7901, 0.0613, 0.9064], ["Al", 0.3658, 0.3632, 0.8419], ["O", 0.157, 0.8219, 0.962], ["O", 0.0341, 0.153, 0.9253], ["O", 0.783, 0.1479, 0.9601], ["O", 0.9097, 0.9402, 0.6769], ["Al", 0.9677, 0.1322, 0.8919], ["O", 0.161, 0.8564, 0.8677], ["N", 0.191, 0.455, 0.7962], ["O", 0.8618, 0.6049, 0.758], ["N", 0.4969, 0.3252, 0.6761], ["O", 0.3199, 0.5039, 0.8552], ["Al", 0.7057, 0.014, 0.6403], ["O", 0.8569, 0.042, 0.7329]]}, "definitions": "The barrier for holes is the channel's valence edge less the insulator's, and that for electrons is the insulator's conduction edge less the channel's. By our own rule, the glass's valence edge passes over one filled level for every 20 anions, which in oxides usually puts it 0.2 to 0.7 eV under the highest, and with nitrogen can put it further. Its conduction edge passes over up to as many empty levels that are spread over fewer than ten atoms.", "run_times": ["r²SCAN and HSE06 on the channel's crystal (4 atoms): 11 s on 16 vCPUs (Intel Xeon).", "melt, quench and vibrations of the glass with PET-MAD, 6 runs (125 atoms): 2,098 to 2,444 s each on 4 vCPUs (AMD EPYC).", "r²SCAN relaxation of the glass in the DFT code, 6 runs (125 atoms): 81 to 798 s each on 16 vCPUs (AMD EPYC, Intel Xeon).", "levels of the glass in the DFT code, once with HSE06 and twice with dielectric-dependent PBE0, 6 runs (125 atoms): 201 to 594 s each on 16 vCPUs (AMD EPYC, Intel Xeon).", "melt and quench of the insulator on the channel with PET-MAD, 10 runs (311 atoms): 897 to 3,128 s each on 16 vCPUs (AMD EPYC, Intel Xeon).", "r²SCAN relaxation of the stack in the DFT code, 10 runs (401 atoms): 257 to 1,066 s each on 16 vCPUs (AMD EPYC, Intel Xeon)."]}